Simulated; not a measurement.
{"film": "amorphous In–Ga oxide (In:Ga = 3:1)", "defect": "one added O", "series": "Added O atoms in amorphous In–Ga oxide (In:Ga = 3:1), from site to site", "method": "Plane-wave PAW DFT in our DFT code, at the one k-point (¼, ¼, ¼) and at the film's own fixed lattice. r²SCAN found the structures, with the middle of a smooth cutoff at 330 eV in the searches and then at 540 eV. HSE06, DD-PBE0 and HISS are single points at those structures, at 510 eV. DD-PBE0 has 1/ε∞ = 0.255 of exact exchange, by the film's calculated ε∞, and HISS is a double range-separated hybrid. An even number of electrons was relaxed without spin, and then tested for a lower magnetic state in r²SCAN, but in the hybrids only at a peroxide's saddles with a narrow gap. \"HSE06, relaxed\" is no single point, but has each structure converged again in HSE06. At each charge DFT relaxed starting structures about the site. Where a first round of those gave a form of the wanted sort, with an even number of electrons, a learned potential proposed more. The lowest form of that sort was taken, which needn't be the lowest in the cell. Where hops were searched, it then settled, step by step, into any lower minimum that it reaches with its charge kept, either over less than 0.2 eV or, if that minimum is no hop away, by a way no higher than its lowest hop. The film wasn't annealed about it. At −2 the added O is an oxide ion like the rest, and is taken to be the one that is left over when all O are matched to the perfect film's sites by the least movement. At 0 two O are bonded, as a peroxide. The first starts lay within about 3.5 Å of the chosen O, and were followed wherever they relaxed to. The charge −1, which has one hole within 4.2 Å of the added O, was searched from their forms. A single hole counts as trapped if two atoms have at least 0.45 of its spin in r²SCAN, by Hirshfeld's moments. r²SCAN tends to spread a hole, and to distort the film too little about it. It may find none where a hybrid would, and the hybrids' single points may bind one too weakly. That, or a missed form, would make the correlation energy U too low. So a hole was also relaxed in HSE06 directly, with the metals pushed back from one O near the defect, and the spin set there. It began from r²SCAN's lowest minimum, or from the form with no hole, and r²SCAN's starts may include its result. In \"HSE06, relaxed\", levels and comparisons between sites take the lower of the two forms, unless that hole went over 4.2 Å away. Where it's over 0.1 eV the lower, those comparisons leave out the other methods' values that involve this charge, as a film's means always do. They leave out those values in every method where HSE06's hole didn't stay at the defect, and r²SCAN's lies over 0.2 eV above one that spread or went elsewhere. A formation energy has the Fermi level at the same method's conduction edge, counts O from ½O₂ at rest, and has Kumagai and Oba's correction for a charge's images. A level (q/q′) is the Fermi level at which those charges' lowest forms tie. Unless they say otherwise, levels are counted from the same method's conduction edge in the perfect cell, with its atoms at rest, so a positive one is in the band. The valence edge is that cell's highest filled level, and a level under it means that the holes would rather be in the band. Two charges' forms may lie at different places, and what is calculated from both then includes the energy of that move. The edges are from a 2×2×2 mesh through Γ. Electrons that spread over more than a quarter of the atoms are the band's, and give no value. Atoms' charges and spins, lengths and harmonic wavenumbers are r²SCAN's, the last with all but the defect's own atoms held. A free energy adds the ideal gases, those atoms' modes and an O₂'s spin states, less the chosen O's three modes for each O of the film that those atoms include or replace, and no other change in the film's vibrations or edges. To see whether the glass itself had relaxed, each of r²SCAN's forms was undone and relaxed, which can miss a gain. A form one hop away wasn't, and may include one. It's the end of a hop that was recorded, and others may end lower. In, Ga and Zn count as bonded to O, F or N within 2.65, 2.35 and 2.5 Å, and to Cl within 0.35 more. Two anions are bonded within 2.1 Å, or 2.3 with Cl. A metal's count of O leaves out an added O₂. Its bond to O is broken or made if it passes that length by 0.15 Å on both sides. Coordinates are in Å from the middle of the defect's anions, or from the O that has most of a lone hole, as are a form's distances to the chosen site and to other forms. The film's change leaves out any atom that is added or taken out, with its bonds.", "film's_making": "The film is modelled by 8 cubic, periodic and stoichiometric cells of 180 atoms, with no surface and no hydrogen of their own. A learned potential cooled each from a melt, at 10 K/ps from 1,900 to 700 K, at no pressure. r²SCAN relaxed the cells to zero pressure, though a cube keeps a shear stress of about 1 GPa, and aged them: it put a vacancy (neutral, and +2) or a proton at each O, or a hydride beside each metal atom, relaxed, undid that and relaxed again, and kept any form that was over 0.04 eV lower with no O–O or metal–metal bond. A wider search can still find lower ones. A sputtered or ALD film isn't made so, and its structure may differ.", "known_errors": "At 30 sites of ten such defects in three compositions, r²SCAN's search was repeated with up to twice the starts and other random shakes. Of their 55 forms, 51 kept their energy within 0.05 eV. The other four differed by 0.3 to 0.5 eV (20 to 35% of r²SCAN's mean gap), two each way, so a search can miss a lower form. In cells four times as large, relaxed again in r²SCAN at the lower cutoff and with no new search, 55 formation energies moved by 0.13 eV, and 39 levels by 0.12 (root mean squares; both about 9% of that gap). Those of charged added O, of two holes and of two trapped electrons moved by up to 0.5. At the same structures, 16 r²SCAN levels differed in VASP by 0.04 eV, and 47 formation energies by 0.08 (root mean squares; 3 and 6% of that gap). From each method's conduction edge, 27 two-electron levels of added O, and of N, F or Cl in an O's place, lay on average 0.60 eV higher in r²SCAN than in the RPA with G₀W₀'s edge, and 0.42 higher in HSE06 (20 and 14% of G₀W₀'s gap). DD-PBE0's and HISS's differed from the RPA's by 2 and 4% of it (root mean squares).", "lab_check": "No energy or level of this defect in an amorphous film was compared with a measurement, so those and their trends with composition are unchecked. We found no sound measured energy of a peroxide of In, Ga or Zn. In crystals, the enthalpies of making Li₂O₂, SrO₂ and BaO₂ from their metals' oxides and O₂ were compared with measured ones, at 298 K and with r²SCAN's harmonic modes. HSE06's were too high by 0.29 eV for each added O (a root mean square; 49% of their size), which misses our bar of 0.2 eV, DD-PBE0's by 49%, HISS's by 41% and r²SCAN's by 27%. HSE06's changes between metals were off by 17% of the measured changes, within our bar of 50%. HSE06's gap of amorphous InGaZnO₄ is 21% under measured ones, and DD-PBE0's and HISS's are 8 to 9% over.", "cell": {"atoms": "In54 Ga18 O108", "side_Å": 13.21, "film's_density_g/cm³": 6.51}, "site": "cell 5, site 78, an O that was chosen at random, apart from its cell's others", "cell's_gap_eV": {"r²SCAN": 1.24, "HSE06": 2.21, "DD-PBE0": 2.95, "HISS": 3.14, "HSE06, relaxed": 2.24}, "calculated_static_permittivity_in_the_correction": 15.0, "charges": [{"charge": "0", "starting_structures": "48", "it_is": "a peroxide ion", "bonds": ["O–O at 1.479 Å"], "its_anions": [{"atom": "O", "its_metals_(and_how_many_O_each_has)": "In at 2.12 Å (6 O), In at 2.13 Å (7 O), In at 2.63 Å (7 O)", "Bader_charge_e": -0.75}, {"atom": "O", "its_metals_(and_how_many_O_each_has)": "In at 2.16 Å (6 O), In at 2.41 Å (7 O), In at 2.54 Å (7 O)", "Bader_charge_e": -0.69}], "from_the_chosen_site_Å": 3.49, "film's_change": {"furthest_move": "O by 0.66 Å", "move_over_0.5_Å": "1 O", "bonds_broken": "1 In–O", "bonds_made": "2 In–O"}, "atoms_within_3.5_Å_xyz": "O 0.03 0.58 0.46; O -0.03 -0.58 -0.46; In -2.02 0.92 -0.01; In -0.47 -2.35 0.70; O -0.85 1.73 -1.61; In 1.54 0.60 1.95; In 0.31 0.10 -2.74; O -2.28 -0.63 1.46; O 2.67 -0.49 0.69; O 0.35 -1.44 2.50; In 0.49 2.98 -0.52; O 1.77 1.58 -2.04; O 2.15 2.34 0.63; O 2.10 -1.09 -2.31; O -1.67 2.71 1.17; O 0.47 -3.24 -1.03; In 3.27 0.85 -0.73", "its_own_atoms'_wavenumbers_cm⁻¹": [897, 584, 452, 289, 250, 228], "formation_energy_eV": {"r²SCAN": 0.74, "HSE06": 0.88, "DD-PBE0": 0.87, "HISS": 0.72, "HSE06, relaxed": 0.86}, "to_add_for_a_free_energy_eV": {"against": "0.2 bar of O₂"}}, {"charge": "−1", "starting_structures": "8", "its_anions": [{"atom": "O", "its_metals_(and_how_many_O_each_has)": "In at 2.10 Å (5 O), In at 2.14 Å (6 O), In at 2.20 Å (7 O), In at 2.39 Å (5 O)", "Bader_charge_e": -1.3}], "atoms_with_at_least_0.1_of_the_hole's_spin": [{"atom": "O", "its_metals_(and_how_many_O_each_has)": "In at 2.20 Å (6 O), In at 2.29 Å (6 O), In at 2.39 Å (7 O)", "Bader_charge_e": -0.81, "spin": 0.79, "is_the_defect's_own_atom": false}], "from_the_chosen_site_Å": 2.09, "film's_change": {"furthest_move": "O by 1.41 Å", "move_over_0.5_Å": "4 O", "bonds_broken": "4 In–O and 1 Ga–O", "bonds_made": "2 In–O"}, "atoms_within_3.5_Å_xyz": "O 0.00 0.00 0.00; In 1.74 -1.01 0.60; In -1.50 -1.03 -1.13; In 0.76 1.18 -1.70; In -1.44 0.95 1.65; O -2.56 0.50 -0.04; O 2.60 0.50 -0.79; O 0.46 1.58 2.33; O -0.64 -0.09 -2.80; O 0.86 -1.22 2.47; O 0.14 -2.49 -1.79; In -0.91 -2.20 2.03; O -1.92 -2.62 0.24; O 1.28 3.19 -0.33; O -0.91 2.66 -2.02", "formation_energy_eV": {"r²SCAN": 0.67, "HSE06": 0.85, "DD-PBE0": 0.51, "HISS": 0.23, "HSE06, relaxed": 0.81}, "of_which_the_images'_correction_in_r²SCAN_eV": 0.09, "the_hole_as_it_relaxed_in_HSE06_directly,_with_that_method's_lengths_and_spins": {"its_anions": [{"atom": "O", "its_metals_(and_how_many_O_each_has)": "In at 2.08 Å (5 O), In at 2.13 Å (6 O), In at 2.18 Å (7 O), In at 2.46 Å (5 O)"}], "atoms_with_at_least_0.1_of_the_hole's_spin": [{"atom": "O", "its_metals_(and_how_many_O_each_has)": "In at 2.20 Å (6 O), In at 2.30 Å (6 O), In at 2.42 Å (7 O)", "spin": 0.87, "is_the_defect's_own_atom": false}], "from_the_chosen_site_Å": 2.11, "from_the_other_charges'_forms_Å": {"0": 2.3, "−2": 0.1}, "film's_change": {"furthest_move": "O by 1.36 Å", "move_over_0.5_Å": "4 O", "bonds_broken": "5 In–O and 1 Ga–O", "bonds_made": "2 In–O"}, "formation_energy_eV": {"HSE06, relaxed": 0.81}}}, {"charge": "−2", "starting_structures": "39", "it_is": "an oxide ion", "its_anions": [{"atom": "O", "its_metals_(and_how_many_O_each_has)": "In at 2.10 Å (5 O), In at 2.17 Å (6 O), In at 2.21 Å (7 O), In at 2.31 Å (5 O)", "Bader_charge_e": -1.3}], "from_the_chosen_site_Å": 2.07, "film's_change": {"furthest_move": "O by 1.41 Å", "move_over_0.5_Å": "4 O", "bonds_broken": "4 In–O", "bonds_made": "2 In–O"}, "atoms_within_3.5_Å_xyz": "O 0.00 0.00 0.00; In 1.71 -1.10 0.54; In -1.44 -1.11 -1.19; In 0.76 1.16 -1.72; In -1.43 0.90 1.58; O -2.56 0.44 -0.11; O 2.59 0.45 -0.84; O 0.46 1.56 2.32; O 0.86 -1.26 2.43; O -0.66 -0.02 -2.82; O 0.06 -2.45 -1.85; In -0.91 -2.25 1.99; O -1.94 -2.66 0.23; O 1.29 3.15 -0.38; O -0.90 2.67 -2.07", "its_own_atoms'_wavenumbers_cm⁻¹": [557, 407, 360], "highest_filled_Kohn–Sham_level,_where_it's_over_the_valence_edge_and_lies_at_the_defect,_from_the_conduction_edge_eV": {"r²SCAN": -0.81, "HSE06": -1.77, "DD-PBE0": -2.51, "HISS": -2.69, "HSE06, relaxed": -1.84}, "formation_energy_eV": {"r²SCAN": -0.11, "HSE06": -0.14, "DD-PBE0": -0.81, "HISS": -1.13, "HSE06, relaxed": -0.22}, "of_which_the_images'_correction_in_r²SCAN_eV": 0.37, "to_add_for_a_free_energy_eV": {"against": "0.2 bar of O₂", "100 °C": 0.39}}], "between_the_charges'_forms_in_r²SCAN_Å": {"0 and −1": 2.3, "0 and −2": 2.4, "−1 and −2": 0.0}, "levels_from_the_conduction_edge_eV": {"(0/−2)": {"r²SCAN": -0.42, "HSE06": -0.51, "DD-PBE0": -0.84, "HISS": -0.92, "HSE06, relaxed": -0.54}, "(0/−1)": {"r²SCAN": -0.07, "HSE06": -0.02, "DD-PBE0": -0.36, "HISS": -0.49, "HSE06, relaxed": -0.06}, "(−1/−2)": {"r²SCAN": -0.78, "HSE06": -1.0, "DD-PBE0": -1.32, "HISS": -1.36, "HSE06, relaxed": -1.03}}, "those_levels_over_the_valence_edge_eV": {"(0/−2)": {"r²SCAN": 0.82, "HSE06": 1.7, "DD-PBE0": 2.11, "HISS": 2.22, "HSE06, relaxed": 1.7}, "(0/−1)": {"r²SCAN": 1.17, "HSE06": 2.18, "DD-PBE0": 2.59, "HISS": 2.65, "HSE06, relaxed": 2.18}, "(−1/−2)": {"r²SCAN": 0.47, "HSE06": 1.21, "DD-PBE0": 1.63, "HISS": 1.79, "HSE06, relaxed": 1.21}}, "correlation_energy_U,_the_second_electron's_level_less_the_first's_eV": {"r²SCAN": -0.71, "HSE06": -0.98, "DD-PBE0": -0.96, "HISS": -0.87, "HSE06, relaxed": -0.97}, "stablest_of_these_charges_at_the_conduction_edge,_before_any_hop": {"r²SCAN": "−2", "HSE06": "−2", "DD-PBE0": "−2", "HISS": "−2", "HSE06, relaxed": "−2"}, "those_methods_agree_on_it": true, "note_on_the_runs": "A run of rough relaxations has up to four, with the time of all and the steps of the longest.", "run_times": ["rough r²SCAN relaxations of a search, in our DFT code, 37 runs (180 to 181 atoms): 90 to 1,191 s each on 4 vCPUs (AMD EPYC, Intel Xeon).", "relaxations with a learned potential, and not DFT, 2 runs (181 atoms): 8 s each on one shared H100.", "r²SCAN relaxation and single point, in our DFT code, 3 runs (181 atoms): 243 to 574 s each on 8 vCPUs (AMD EPYC, Intel Xeon).", "single points in HSE06, DD-PBE0, HISS, with the search for lower states, in our DFT code, 3 runs (181 atoms): 47 to 169 s each on one H100.", "HSE06 relaxation and single point, in our DFT code, 4 runs (181 atoms): 28 to 99 s each on one H100.", "r²SCAN force constants by finite differences, in our DFT code, 3 runs (180 to 181 atoms): 196 to 840 s each on 8 vCPUs (AMD EPYC, Intel Xeon).", "the molecule O₂ in each method, in our DFT code (2 atoms): 43 s on one H200.", "rough r²SCAN relaxations of a search, in our DFT code (180 atoms): 80 s on 8 vCPUs (AMD EPYC).", "r²SCAN relaxation and single point, in our DFT code (180 atoms): 12 s on one H200.", "single points in HSE06, DD-PBE0, HISS, with the search for lower states, in our DFT code (180 atoms): 44 s on one H200.", "HSE06 relaxation and single point, in our DFT code (180 atoms): 26 s on one H200.", "single points in r²SCAN, HSE06, DD-PBE0, HISS, with the search for lower states, in our DFT code (180 atoms): 145 s on one H200.", "single points in HSE06, with the search for lower states, in our DFT code (180 atoms): 40 s on one H200."]}